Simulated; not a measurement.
{"formula": "Al2SbAs", "space_group": "P-4m2", "property": "a dopant's or impurity's charge states, levels and formation energy", "of": {"defect": "Zn on Al's site"}, "series": ["Guests on Al's site in Al2SbAs (P-4m2)", "Zn on Al's site in different crystals"], "results": {"r²SCAN+rVV10": {"method": {"name": "r²SCAN+rVV10 supercell at one k-point, searched from several starting structures in PBEsol, corrected for its size, and set against HSE06's band edges, with the energies of the states that are stable or nearly so from a larger supercell of 96 atoms at four k-points", "program": "VASP 6.6.1 for the supercells and the alignment of the band edges, and our DFT code for the host's permittivities, gap in HSE06 and competing phases, with our own scripts for the search, the relaxations and the size correction", "known_error": "As it's run here, 23 levels of single acceptors were 0.20 eV from measured ones on average, or 48% of their mean depth, and mostly too deep. It gave no value for 1 more, which may be the harder ones. The tests of the method as it's run here weren't blind: the calculation, and our rules for which values count, were refined after results on those cases had been seen, though nothing was fitted to them. With earlier builds and no larger supercell, a blind test missed our pass mark on 15 acceptors, whose depths were 0.20 eV from measured ones on average (75% of the mean depth), and mostly too large. Formation energies were checked only for 8 interstitial 3d metals in Si, and were 0.43 eV (16%) from measured ones on average, and mostly too low.", "formation_energies": "They are VASP's, all raised by 0.02 eV, which is our DFT code's difference from it on single points at a charge of −1, each with its own elements. That is because VASP's PAW files here are lighter."}, "values": {"host_band_gap_in_HSE06_eV": 1.33, "stable_charges": [0, -1], "transition_levels": [{"charges": "0/-1", "above_valence_band_eV": 0.17, "below_conduction_band_eV": 1.17, "kind": "probably a shallow acceptor"}], "formation_energy_with_fermi_level_at_valence_band_top_eV": {"0": 0.84, "-1": 1.0}, "formation_energy_with_fermi_level_in_mid_gap_eV": 0.34, "growth_for_these_energies": {"favours_the_defect": "most", "chemical_potentials_from_elements_at_0_K_eV": {"Zn": 0.0, "Al": -0.37}, "in_equilibrium_with": ["the phases into which the crystal would decompose, in its place", "solid ZnSb from the Materials Project", "solid AlSb from the Materials Project"]}, "unpaired_electrons": {"0": 1, "-1": 0}}, "bader_charges": {"method": "Bader's partition of r²SCAN+rVV10's density in our DFT code, on VASP's structures and spins, in units of e. They are usually much smaller than formal charges.", "by_the_cell's_charge": {"0": {"guest": 0.47, "atom_that_it_replaces": 1.99, "nearest_neighbours": [{"element": "Sb", "count": 2, "mean_charge": -1.46, "in_the_perfect_crystal": -1.91}, {"element": "As", "count": 2, "in_the_perfect_crystal": -2.06}]}, "−1": {"guest": 0.47, "atom_that_it_replaces": 1.99, "nearest_neighbours": [{"element": "Sb", "count": 2, "mean_charge": -1.65, "in_the_perfect_crystal": -1.91}, {"element": "As", "count": 2, "mean_charge": -1.83, "in_the_perfect_crystal": -2.06}]}}}, "second_code": {"method": "Our DFT code repeated the stable states in r²SCAN+rVV10 as single points on VASP's structures and spins, with its own PAW files and its own energies of the elements. It then searched each for a lower electronic state, with the spin free and the atoms held. The structures, the band edges, any change in a larger supercell and any hydrogen-like estimate are taken from the first calculation, so those aren't checked.", "levels_above_valence_band": {"(0/−1)": {"VASP_eV": 0.17, "dft_eV": 0.16, "difference_as_percent_of_the_gap": -0.4}}, "formation_energy_from_the_elements_in_mid_gap": {"VASP_eV": 0.69, "dft_eV": 0.7, "difference_as_percent": 2.8}, "search_by_charge": {"0": "It found no state more than 0.05 eV lower.", "−1": "It found no state more than 0.05 eV lower."}}}, "HSE06": {"method": {"name": "HSE06 supercell at one k-point, with the atoms relaxed from where r²SCAN+rVV10 left them after a search in PBEsol, and corrected for its size, with r²SCAN+rVV10's changes of energy in a larger supercell of 96 atoms at four k-points", "program": "Our DFT code, after the semilocal runs in VASP 6.6.1, with our own scripts for the search, the relaxations and the size correction", "known_error": "As it's run here, 22 levels of single acceptors were 0.12 eV from measured ones on average, or 29% of their mean depth. It gave no value for 2 more, which may be the harder ones. The tests of the method as it's run here weren't blind: the calculation, and our rules for which values count, were refined after results on those cases had been seen, though nothing was fitted to them."}, "values": {"host_band_gap_eV": 1.34, "stable_charges": [0, -1], "further_charges_may_be_stable": true, "transition_levels": [{"charges": "0/-1", "above_valence_band_eV": 0.29, "below_conduction_band_eV": 1.05, "doubt": "Its hole may be widely spread, which in so small a cell makes it too deep"}]}}, "DD-RSH-CAM": {"method": {"name": "DD-RSH-CAM supercell at one k-point, with the atoms relaxed from where r²SCAN+rVV10 left them after a search in PBEsol, and corrected for its size, with r²SCAN+rVV10's changes of energy in a larger supercell of 96 atoms at four k-points", "program": "Our DFT code, after the semilocal runs in VASP 6.6.1, with our own scripts for the search, the relaxations and the size correction", "known_error": "As it's run here, 20 levels of single acceptors were 0.53 eV from measured ones on average, or 122% of their mean depth, and mostly too deep. We count that as a miss. It gave no value for 4 more, which may be the harder ones. The tests of the method as it's run here weren't blind: the calculation, and our rules for which values count, were refined after results on those cases had been seen, though nothing was fitted to them."}, "values": {"host_band_gap_eV": 1.42, "stable_charges": [0, -1], "further_charges_may_be_stable": true, "transition_levels": [{"charges": "0/-1", "above_valence_band_eV": 0.36, "below_conduction_band_eV": 1.06, "doubt": "Its hole may be widely spread, which in so small a cell makes it too deep"}]}}}, "formation_energy_from_the_elements_in_mid_gap": {"about": "The guest comes from its element at 0 K, and any atom that it replaces returns to its own, so no compound limits their chemical potentials. The Fermi level is in the middle of HSE06's gap, and each method has its own lowest charge there. The elements have r²SCAN's structures and magnetic orders in each method, but for weak moments and moves worth under 0.05 eV, and any change that r²SCAN found in a larger supercell is added in each. Unless it's noted otherwise, the r²SCAN and rev-vdW-DF2 values are VASP's, shifted by our DFT code's difference from it on single points in r²SCAN. The HSE06 value comes from the same code and supercells as its levels, with no dispersion forces. The rev-vdW-DF2 value comes from single points in VASP on r²SCAN's structures and spins, at each charge within 0.5 eV of the lowest in r²SCAN. HSE06's and rev-vdW-DF2's formation energies haven't been checked against measurements.", "r²SCAN+rVV10": {"program": "VASP, shifted towards our DFT code", "charge": -1, "energy_eV": 0.7}, "HSE06": {"program": "our DFT code", "charge": -1, "energy_eV": 0.63, "by_charge_with_fermi_level_at_valence_band_top_eV": {"0": 1.01, "−1": 1.3}}, "rev-vdW-DF2": {"program": "VASP, shifted towards our DFT code", "charge": -1, "energy_eV": 0.67}, "agreement": {"on_the_sign": "they agree", "spread_eV": 0.07, "spread_as_percent_of_the_mean_size": 10}}, "explaining_quantities": {"about": "These are for the first supercell, and the charges that came out stable, except those whose energy is only an estimate. Each functional relaxes from the last one's structure, and stops once it's predicted to gain under 8 meV more (16 in r²SCAN, after its first step), so distances may be a few hundredths of an Å off its own minimum, or still the last one's. One k-point can split bonds that should be equal, by as much as 6% for a soft centre in a narrow gap, and so a splitting of that size doesn't show a real distortion. A guest's move off its site may be false too. Orbitals are Kohn–Sham ones at the supercell's one k-point, which misses the band edges, and count from that functional's own valence-band top with no correction for the cell's charge, so they aren't transition levels. The nearest atoms needn't all be bonded.", "host_band_edges_on_r²SCAN+rVV10's_structure_with_the_mean_potentials_aligned": {"r²SCAN+rVV10": {"valence_band_top_eV": 0.0, "conduction_band_bottom_eV": 1.02}, "HSE06": {"valence_band_top_eV": -0.25, "conduction_band_bottom_eV": 1.08}}, "host_static_permittivity_in_r²SCAN_principal_values": [11.1, 11.1, 11.2], "r²SCAN+rVV10": {"moments_and_shares": "within VASP's atomic spheres", "nearest_atoms_of_the_replaced_atom_Å": {"As": [2.49, 2.5], "Sb": [2.63, 2.63]}, "by_charge": {"0": {"no_atom_moved_in_this_functional": true, "nearest_atoms_Å": {"As": [2.45, 2.45], "Sb": [2.65, 2.65]}, "guest_off_its_site_Å": 0.09, "largest_move_of_a_host_atom_Å": 0.08, "the_cell's_moment_μB": 1, "moment_on_the_guest_μB": 0.04, "highest_filled_orbital": {"eV": -0.23, "percent_on_the_guest": 4}, "lowest_empty_orbital": {"eV": 0.1, "percent_on_the_guest": 9}}, "-1": {"no_atom_moved_in_this_functional": true, "nearest_atoms_Å": {"As": [2.47, 2.47], "Sb": [2.59, 2.59]}, "guest_off_its_site_Å": 0.01, "largest_move_of_a_host_atom_Å": 0.05, "the_cell's_moment_μB": 0, "highest_filled_orbital": {"eV": -0.03, "percent_on_the_guest": 10}, "lowest_empty_orbital": {"eV": 1.55, "percent_on_the_guest": 2}}}}, "HSE06": {"moments_and_shares": "Hirshfeld's and Voronoi's, in our DFT code", "nearest_atoms_of_the_replaced_atom_Å": {"As": [2.5, 2.5], "Sb": [2.62, 2.62]}, "by_charge": {"+1": {"is_settled": false, "nearest_atoms_Å": {"As": [2.44, 2.45], "Sb": [2.75, 2.76]}, "guest_off_its_site_Å": 0.2, "largest_move_of_a_host_atom_Å": 0.13, "the_cell's_moment_μB": 0, "highest_filled_orbital": {"eV": -0.36, "percent_on_the_guest": 0}, "lowest_empty_orbital": {"eV": 0.18, "percent_on_the_guest": 7}}, "0": {"nearest_atoms_Å": {"As": [2.47, 2.47], "Sb": [2.69, 2.7]}, "guest_off_its_site_Å": 0.12, "largest_move_of_a_host_atom_Å": 0.08, "the_cell's_moment_μB": 1, "moment_on_the_guest_μB": 0.07, "highest_filled_orbital": {"eV": -0.24, "percent_on_the_guest": 5}, "lowest_empty_orbital": {"eV": 0.43, "percent_on_the_guest": 9}}, "-1": {"nearest_atoms_Å": {"As": [2.5, 2.5], "Sb": [2.61, 2.61]}, "guest_off_its_site_Å": 0.02, "largest_move_of_a_host_atom_Å": 0.04, "the_cell's_moment_μB": 0, "highest_filled_orbital": {"eV": -0.06, "percent_on_the_guest": 9}, "lowest_empty_orbital": {"eV": 1.9, "percent_on_the_guest": 1}}}}, "DD-RSH-CAM": {"moments_and_shares": "Hirshfeld's and Voronoi's, in our DFT code", "nearest_atoms_of_the_replaced_atom_Å": {"As": [2.5, 2.5], "Sb": [2.62, 2.62]}, "by_charge": {"+1": {"is_settled": false, "nearest_atoms_Å": {"As": [2.46, 2.46], "Sb": [2.77, 2.78]}, "guest_off_its_site_Å": 0.2, "largest_move_of_a_host_atom_Å": 0.13, "the_cell's_moment_μB": 0, "highest_filled_orbital": {"eV": -0.35, "percent_on_the_guest": 0}, "lowest_empty_orbital": {"eV": 0.31, "percent_on_the_guest": 7}}, "0": {"nearest_atoms_Å": {"As": [2.48, 2.48], "Sb": [2.71, 2.72]}, "guest_off_its_site_Å": 0.12, "largest_move_of_a_host_atom_Å": 0.08, "the_cell's_moment_μB": 1, "moment_on_the_guest_μB": 0.07, "highest_filled_orbital": {"eV": -0.24, "percent_on_the_guest": 5}, "lowest_empty_orbital": {"eV": 0.56, "percent_on_the_guest": 8}}, "-1": {"nearest_atoms_Å": {"As": [2.51, 2.51], "Sb": [2.63, 2.63]}, "guest_off_its_site_Å": 0.03, "largest_move_of_a_host_atom_Å": 0.03, "the_cell's_moment_μB": 0, "highest_filled_orbital": {"eV": -0.04, "percent_on_the_guest": 8}, "lowest_empty_orbital": {"eV": 1.96, "percent_on_the_guest": 1}}}}}, "structure": {"host": {"relaxed_in": "r²SCAN+rVV10", "relaxed_by": "our DFT code", "cell": {"a": 4.179, "c": 5.918}, "sites": [["Al", "2g", 0, 0.5, 0.2691], ["Sb", "1a", 0, 0, 0], ["As", "1c", 0.5, 0.5, 0.5]], "starting_structure": "an ordered model of a disordered alloy, made by putting other elements into a structure from the Materials Project or the Crystallography Open Database and relaxing it with the learned potential PET-OMat"}, "defect_in_r²SCAN+rVV10": {"supercell_vectors_Å": [[-4.179, -8.358, -5.918], [4.179, -8.358, 5.918], [-8.358, 4.179, 5.918]], "the_16_nearest_atoms_from_the_guest_by_charge_Å": {"0": [["As", -2.1, 0.0, 1.26], ["As", 2.1, 0.0, 1.26], ["Sb", 0.0, -2.02, -1.71], ["Sb", 0.0, 2.02, -1.72], ["Al", 2.09, -2.06, 2.63], ["Al", 2.09, 2.07, 2.63], ["Al", -2.1, -2.06, 2.63], ["Al", -2.11, 2.06, 2.63], ["Al", 0.0, -4.12, -0.07], ["Al", 0.0, 4.12, -0.07], ["Al", -4.17, 0.0, -0.08], ["Al", 4.18, 0.0, -0.07], ["Al", 2.1, -2.09, -3.3], ["Al", -2.1, 2.09, -3.3], ["Al", -2.1, -2.1, -3.3], ["Al", 2.1, 2.09, -3.3]], "-1": [["As", 2.08, 0.0, 1.33], ["As", -2.08, 0.0, 1.33], ["Sb", 0.0, 2.04, -1.59], ["Sb", 0.0, -2.04, -1.58], ["Al", 2.1, 2.05, 2.69], ["Al", -2.1, -2.06, 2.7], ["Al", 2.11, -2.06, 2.69], ["Al", -2.11, 2.06, 2.7], ["Al", 0.0, 4.15, -0.04], ["Al", 0.0, -4.15, -0.04], ["Al", 4.17, 0.0, 0.01], ["Al", -4.17, -0.01, 0.01], ["Al", 2.06, 2.09, -3.2], ["Al", 2.06, -2.11, -3.19], ["Al", -2.06, 2.1, -3.2], ["Al", -2.06, -2.12, -3.2]]}}}, "notes": {"on all the methods": ["Charges from +1 to −1 were calculated, in a supercell of 48 atoms whose images lie 11.1 Å apart. There, at one mean-value k-point, away from Γ, VASP relaxed 23 defect structures with PBEsol, and then, with r²SCAN+rVV10, the best at each charge that the defect held. A relaxation stops, often at its first step in the second functional, once it is predicted to gain under 4 meV more in the first or 8 meV in the second (16 after its first step), and that gain is counted. One that runs out of steps may have up to 50 meV left. The size correction (after Kumagai and Oba) uses a static permittivity of 11.1 to 11.2 by axis. Of the structures in PBEsol, 12 began from random distortions, at charges of +1, 0 and −1. Where PBEsol left other forms near the best there, the lowest few were relaxed in r²SCAN+rVV10 too. That stage found no clearly lower state that is counted.", "Only the nearest neighbours are listed, so longer bonds may be left out.", "Every value leaves out spin–orbit coupling, which in r²SCAN+rVV10 narrows the host's gap by 0.17 eV (17%).", "The host was relaxed with its symmetry kept. On a coarser k-mesh that both codes took, VASP's gap with the supercell's PAW files differs from our DFT code's in HSE06 by +0.025 eV (+1.9%), and in DD-RSH-CAM by +0.101 eV (+7.2%). The conduction-band bottom is set by our DFT code's gap, so depths below it from VASP's cells would change by as much against VASP's own.", "DD-RSH-CAM's share of exact exchange comes from the electronic permittivity in r²SCAN, and wasn't made self-consistent. Fitted to the screening in the random-phase approximation on r²SCAN's bands, its inverse range is 1.17 Å⁻¹.", "The search can still miss a lower structure. In 91 settled defects of a random sample, twelve further random starting structures at each charge that they held lowered the least energy at some Fermi level by over 0.1 eV in 11, in r²SCAN's first supercell. The median of those falls was 0.4 eV (17% of the gap), and the largest 1.9 eV. Counting unstable charges too, 27 of 424 states fell by over 0.1 eV. This record's values include no such further random structures.", "To scale any error here, 0.1 eV is 7.5% of this crystal's gap in HSE06. The tests and other runs of ours that the methods' notes cite mostly used earlier builds of the programs."], "on r²SCAN+rVV10": ["Aligned by the mean electrostatic potential, HSE06's valence-band top lies 0.25 eV below r²SCAN+rVV10's, and its conduction-band bottom 0.06 eV above r²SCAN+rVV10's, whose gap is 1.02 eV with the supercell's settings. Unless it is said below, a deep level stays put while those edges move, so its depth changes by that edge's shift.", "With r²SCAN+rVV10, VASP also relaxed the states that are stable or nearly so in a larger supercell, of 96 atoms whose images lie 14.5 Å apart, and corrected them likewise. That changed their energies by −0.23 eV at +1, −0.02 eV at 0 and −0.01 eV at −1. In that cell they and the perfect crystal were last relaxed with four k-points in place of one, which by itself changed their energies by up to 0.01 eV, except that a state with a trapped or a widely spread carrier kept one, and takes that change from a state without it. One more state was run in that cell, but at a charge of 0 in a form that isn't r²SCAN+rVV10's stable one, a carrier that was held in the first cell didn't stay localised there by our test, which can be too strict, so its energy is less sure. The results include those changes, while the structures and the relaxation that follows a capture are the first cell's. Any other charge takes the change of the nearest one that was repeated. Counting from the valence-band top, the first cell alone gave (0/−1) at 0.16 eV.", "At a charge of 0 the hole has a wide orbital made of the band's own states, so that hole's energy is counted from the valence-band top, and moves with it from r²SCAN to HSE06.", "At a charge of −1, it has 2 As at 2.47 Å and 2 Sb at 2.59 Å, where Al had 2 As at 2.50 Å and 2 Sb at 2.63 Å. At a charge of 0, with one unpaired electron and 71% of the atoms' spin on four Sb, it has 2 As at 2.45 Å and 2 Sb at 2.65 Å, where Al had 2 As at 2.50 Å and 2 Sb at 2.63 Å.", "These energies put the crystal 37 meV per atom above its competing phases of other formulas, so it is taken as level with them, which narrows the chemical potentials' range or fixes them.", "The following capture's numbers are only for information, and aren't settled, since a carrier has a wide orbital, which so small a cell confines. At a charge of 0 the defect can capture an electron from the conduction-band bottom, which frees 1.17 eV. The atoms then move, by 1.4 amu^½ Å in mass-weighted distance, and give 0.15 eV to phonons, so the emission peaks at 1.02 eV. Of that relaxation, 0.03 eV is the correction for the cell's size, mostly for the ions' polarisation beyond it. The motion and its forces are only those within the cell. By the forces that set off that motion, the phonons' mean energy is 34 meV, and so the Huang–Rhys factor is 4.3. That makes the band 0.17 eV wide at half its height in the cold, and 0.22 eV at 300 K. The two states' parabolas cross 1.8 eV up, which is the classical barrier to capture without light. Any error in HSE06's gap passes into these energies.", "With the Fermi level at the valence-band top, the formation energy is 0.92 eV at a charge of +1. By these runs that charge is never stable, and in a larger cell the defect may not keep it.", "With the Fermi level less than 0.33 eV below the conduction-band bottom its energy is below zero, so it would form until it had pushed the Fermi level back.", "The level (0/−1) is probably shallow, since nearly all of its depth is the correction for the cell's size.", "The chemical potentials rest on energies at 0 K in r²SCAN+rVV10, by our DFT code, of the elements, the host and any competing phases, each relaxed within its symmetry and searched for lower magnetic states in small cells. Those phases were picked from lists of known and predicted crystals by earlier calculations and learned potentials' estimates, so one may have been missed. Unmeasured cells that seem to be only the host with a little of the guest weren't counted.", "The formation energy depends only on the difference between the two chemical potentials, and other pairs may give the same."], "on HSE06": ["Our DFT code then relaxed the perfect cell and four of the defect's structures in HSE06, on the same lattice but without dispersion forces. The perfect cell's atoms moved by up to 0.01 Å, which gained 0.01 eV, and the defect's structures were given the same moves beforehand. The valence-band top and the gap of 1.34 eV are HSE06's by our DFT code for the crystal's own cell, whose atoms were relaxed likewise, but on a k-mesh and with its symmetry kept. That widened the gap by 0.01 eV.", "A carrier is widely spread in the hybrid. In so small a cell such a hole's exchange with itself and the size correction tend to make its level too deep, and it may really be shallow. The levels beside a charge of +1 aren't settled.", "A charge of +1 isn't counted, since its last carriers are probably the band's own, which only so small a cell holds near the defect.", "At each structure's end our DFT code searched for a lower electronic state, with the net spin free. The atoms were held in that search, so it can miss a state that is lower only once they have moved. For the states that count it found none more than 0.03 eV lower.", "With r²SCAN+rVV10, VASP also relaxed the states that are stable or nearly so in a larger supercell, of 96 atoms whose images lie 14.5 Å apart, and corrected them likewise. That changed their energies by −0.23 eV at +1, −0.02 eV at 0 and −0.01 eV at −1. In that cell they and the perfect crystal were last relaxed with four k-points in place of one, which by itself changed their energies by up to 0.01 eV, except that a state with a trapped or a widely spread carrier kept one, and takes that change from a state without it. One more state was run in that cell, but at a charge of 0 in a form that isn't r²SCAN+rVV10's stable one, a carrier that was held in the first cell didn't stay localised there by our test, which can be too strict, so its energy is less sure. HSE06 wasn't run in that cell, and its energies at those charges are given the same changes. Any other charge takes the change of the nearest one that was repeated.", "As the Fermi level rises through the gap, the defect's charge seems to go from +1 to 0, then −1. (+1/0) isn't settled, and came out 0.04 eV above the valence-band top and 1.30 eV below the conduction-band bottom. (0/−1) lies 0.29 eV above the valence-band top and 1.05 eV below the conduction-band bottom.", "Counting from the valence-band top, the study from r²SCAN+rVV10's energies, in HSE06's gap of 1.33 eV on r²SCAN's structure, has (0/−1) at 0.17 eV.", "At a charge of −1, it has 2 As at 2.50 Å and 2 Sb at 2.61 Å, where Al had 2 As at 2.50 Å and 2 Sb at 2.62 Å. At a charge of 0, with one unpaired electron and 47% of the atoms' spin on two Sb, it has 2 As at 2.47 Å and 2 Sb at 2.69 Å, where Al had 2 As at 2.50 Å and 2 Sb at 2.62 Å. At a charge of +1, it has 2 As at 2.45 Å and 2 Sb at 2.75 Å, where Al had 2 As at 2.50 Å and 2 Sb at 2.62 Å.", "The defect's own relaxation in HSE06 gained 0.05 eV at +1, 0.02 eV at 0 and 0.01 eV at −1. At a charge of +1 and 0 a carrier has a wide orbital, which in so small a cell gains up to 0.11 eV too much by exchange with itself, so it may be bound that much less.", "The following capture's numbers are only for information, and aren't settled, since a carrier has a wide orbital, which so small a cell confines. At a charge of 0 the defect can capture an electron from the conduction-band bottom, which frees 1.05 eV. The atoms then move, by 1.8 amu^½ Å in mass-weighted distance, and give 0.21 eV to phonons, so the emission peaks at 0.83 eV. Of that relaxation, 0.03 eV is the correction for the cell's size, mostly for the ions' polarisation beyond it. The motion and its forces are only those within the cell. By the forces that set off that motion, the phonons' mean energy is 34 meV, and so the Huang–Rhys factor is 6.4. That makes the band 0.20 eV wide at half its height in the cold, and 0.26 eV at 300 K. The two states' parabolas cross 0.81 eV up, which is the classical barrier to capture without light. Any error in HSE06's gap passes into these energies.", "This Zn has no valence electron left to give once the defect's charge is −1, so at +1 the further holes are on the host's atoms."], "on DD-RSH-CAM": ["Our DFT code then relaxed the perfect cell and four of the defect's structures in DD-RSH-CAM, on the same lattice but without dispersion forces. The perfect cell's atoms moved by up to 0.01 Å, which gained 0.00 eV, and the defect's structures were given the same moves beforehand. The valence-band top and the gap of 1.42 eV are DD-RSH-CAM's by our DFT code for the crystal's own cell, whose atoms were relaxed likewise, but on a k-mesh and with its symmetry kept. That widened the gap by 0.01 eV. DD-RSH-CAM's share of exact exchange falls from 100% at short range to 11% at long range, which is the inverse of the crystal's electronic permittivity, and is half way between at 0.4 Å.", "A carrier is widely spread in the hybrid. In so small a cell such a hole's exchange with itself and the size correction tend to make its level too deep, and it may really be shallow. The levels beside a charge of +1 aren't settled.", "A charge of +1 isn't counted, since its last carriers are probably the band's own, which only so small a cell holds near the defect.", "At each structure's end our DFT code searched for a lower electronic state, with the net spin free. The atoms were held in that search, so it can miss a state that is lower only once they have moved. For the states that count it found none more than 0.03 eV lower.", "With r²SCAN+rVV10, VASP also relaxed the states that are stable or nearly so in a larger supercell, of 96 atoms whose images lie 14.5 Å apart, and corrected them likewise. That changed their energies by −0.23 eV at +1, −0.02 eV at 0 and −0.01 eV at −1. In that cell they and the perfect crystal were last relaxed with four k-points in place of one, which by itself changed their energies by up to 0.01 eV, except that a state with a trapped or a widely spread carrier kept one, and takes that change from a state without it. One more state was run in that cell, but at a charge of 0 in a form that isn't r²SCAN+rVV10's stable one, a carrier that was held in the first cell didn't stay localised there by our test, which can be too strict, so its energy is less sure. DD-RSH-CAM wasn't run in that cell, and its energies at those charges are given the same changes. Any other charge takes the change of the nearest one that was repeated.", "As the Fermi level rises through the gap, the defect's charge seems to go from +1 to 0, then −1. (+1/0) isn't settled, and came out 0.12 eV above the valence-band top and 1.31 eV below the conduction-band bottom. (0/−1) lies 0.36 eV above the valence-band top and 1.06 eV below the conduction-band bottom.", "Counting from the valence-band top, the study from r²SCAN+rVV10's energies, in HSE06's gap of 1.3 eV, has (0/−1) at 0.17 eV. That puts (0/−1) 1.17 eV below HSE06's conduction-band bottom.", "At a charge of −1, it has 2 As at 2.51 Å and 2 Sb at 2.63 Å, where Al had 2 As at 2.50 Å and 2 Sb at 2.62 Å. At a charge of 0, with one unpaired electron and 57% of the atoms' spin on three Sb, it has 2 As at 2.48 Å and 2 Sb at 2.71 Å, where Al had 2 As at 2.50 Å and 2 Sb at 2.62 Å. At a charge of +1, it has 2 As at 2.46 Å and 2 Sb at 2.77 Å, where Al had 2 As at 2.50 Å and 2 Sb at 2.62 Å.", "The defect's own relaxation in DD-RSH-CAM gained 0.06 eV at +1, 0.04 eV at 0 and 0.03 eV at −1. At a charge of +1 and 0 a carrier has a wide orbital, which in so small a cell gains up to 0.18 eV too much by exchange with itself, so it may be bound that much less.", "The following capture's numbers are only for information, and aren't settled, since a carrier has a wide orbital, which so small a cell confines. At a charge of 0 the defect can capture an electron from the conduction-band bottom, which frees 1.06 eV. The atoms then move, by 1.7 amu^½ Å in mass-weighted distance, and give 0.21 eV to phonons, so the emission peaks at 0.84 eV. Of that relaxation, 0.03 eV is the correction for the cell's size, mostly for the ions' polarisation beyond it. The motion and its forces are only those within the cell. By the forces that set off that motion, the phonons' mean energy is 34 meV, and so the Huang–Rhys factor is 6.4. That makes the band 0.20 eV wide at half its height in the cold, and 0.26 eV at 300 K. The two states' parabolas cross 0.83 eV up, which is the classical barrier to capture without light. Any error in DD-RSH-CAM's gap passes into these energies.", "This Zn has no valence electron left to give once the defect's charge is −1, so at +1 the further holes are on the host's atoms."]}, "run_times": ["HSE06 single point, with a search for lower states, in our DFT code, 2 runs (48 atoms): 80 to 102 s each on 8 vCPUs (AMD EPYC, Intel Xeon).", "HSE06 relaxation, with a search for lower states, in our DFT code, 5 runs (48 atoms): 55 to 444 s each on 8 vCPUs (AMD EPYC, Intel Xeon).", "HSE06 band edges of the host in our DFT code (4 atoms): 5 s on 16 vCPUs (AMD EPYC).", "HSE06 relaxation of the host's own cell in our DFT code (4 atoms): 9 s on 8 vCPUs (AMD EPYC).", "HSE06 band edges of the host in our DFT code (4 atoms): 7 s on 8 vCPUs (AMD EPYC).", "DD-RSH-CAM single point, with a search for lower states, in our DFT code, 2 runs (48 atoms): 63 to 116 s each on 8 vCPUs (AMD EPYC).", "DD-RSH-CAM relaxation, with a search for lower states, in our DFT code, 5 runs (48 atoms): 111 to 452 s each on 8 vCPUs (AMD EPYC, Intel Xeon).", "DD-RSH-CAM band edges of the host in our DFT code (4 atoms): 6 s on 16 vCPUs (AMD EPYC).", "DD-RSH-CAM relaxation of the host's own cell in our DFT code (4 atoms): 16 s on 8 vCPUs (Intel Xeon).", "DD-RSH-CAM band edges of the host in our DFT code (4 atoms): 11 s on 8 vCPUs (AMD EPYC).", "HSE06 single point of a reference in our DFT code, 2 runs (1 to 2 atoms): 11 to 15 s each on 8 vCPUs (AMD EPYC).", "r²SCAN+rVV10 single point, with a search for lower states, in our DFT code, 3 runs (48 atoms): 30 to 99 s each on 8 vCPUs (AMD EPYC, Intel Xeon).", "r²SCAN+rVV10 single point of a reference in our DFT code, 2 runs (1 to 2 atoms): 4 s each on 8 vCPUs (AMD EPYC)."]}